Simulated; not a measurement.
{"formula": "Ag2FeBr4", "space_group": "I-42m", "property": "relaxed structure and formation energy", "method": {"name": "r²SCAN+U+rVV10 (U = 2.5 eV on Fe)", "program": "dft", "known_error": "On oxides and halides with a U in our tests, it missed measured formation enthalpies by 0.03 eV per atom and volumes by 2% on average. Its competing phases and elements may have used any of our builds. Put on one zero, their energies agreed within 0.13 meV per atom in nine of ten, but about one magnetic run in fifty ended in another state."}, "notes": ["A learned potential took the relaxation's first steps, and DFT finished it. No distortion of lower symmetry was looked for, except any that an order of spins or orbitals brings, so the crystal may be unstable against one.", "The hull is built from a list of measured and predicted phases of these elements, in the same method. Most of those were relaxed by a learned potential and then loosely by DFT, which in a few left the potential's cell as it was.", "The energies of the metals with a U, and of O₂, F₂ and Cl₂, each have a shift that is fitted to measured formation enthalpies.", "The formation energy is relative to fcc Ag, Fe's fitted energy and solid Br₂.", "Our list of phases has no other structure of this formula, so none was compared.", "Its gap is called direct or indirect in the zone of the magnetic cell, which is twice as large as the crystal's primitive cell and folds its bands.", "In our tests on five chlorides and bromides, the gap in r²SCAN with a U was up to 1.5 eV too narrow.", "r²SCAN+U+rVV10 can choose the wrong magnetic order, or give one to a crystal that really has none."], "caution": "Some of these results are doubtful; see the notes after them.", "structure": {"cell": {"a": 5.832, "c": 12.115}, "sites": [["Ag", "4d", 0, 0.5, 0.25], ["Fe", "2a", 0, 0, 0], ["Br", "8i", 0.2526, 0.2526, 0.1091]], "relaxed_in": "r²SCAN+U+rVV10 (U = 2.5 eV on Fe)", "before_relaxation": {"source": "a calculated one from the Alexandria database", "space_group": "I-42m", "cell": {"a": 6.267, "c": 11.548}, "sites": [["Ag", "4d", 0, 0.5, 0.25], ["Fe", "2a", 0, 0, 0], ["Br", "8i", 0.2329, 0.2329, 0.1136]]}}, "values": {"formation_energy_eV_per_atom": -0.528, "energy_above_hull_meV_per_atom": 80, "band_gap_eV": 2.06, "gap_is_direct": false, "least_direct_gap_eV": 2.37, "density_g_per_cm3": 4.77, "volume_Å3_per_atom": 29.43, "magnetic_order": "antiferromagnetic", "kind_of_order_is_decided_in_this_method": true, "net_moment_μB_per_formula_unit": 0.0, "dimensions_of_bonding": 3, "is_polar": false, "nearest_neighbours_Å": {"Fe–Br": 2.47, "Ag–Br": 2.68}, "neighbours": {"Ag": "4 Br at 2.68 Å [AgBr₄ tetrahedron, angles 101 to 114°]", "Fe": "4 Br at 2.47 Å [FeBr₄ tetrahedron, angles 107 to 115°]", "Br": "1 Fe at 2.47 Å and 2 Ag at 2.68 Å"}, "lowest_mixture_of_other_formulas": [{"formula": "AgBr", "space_group": "Fm-3m", "share_of_atoms": 0.571, "formation_energy_eV_per_atom": -0.436, "structure_is_from": "the Materials Project"}, {"formula": "FeBr2", "space_group": "P-3m1", "share_of_atoms": 0.429, "formation_energy_eV_per_atom": -0.838, "structure_is_from": "the Materials Project"}], "energy_above_that_mixture_meV_per_atom": 80}, "notes_on_the_results": {"notes": ["Through its 4 Br, Ag shares corners with 4 Ag (Ag–Br–Ag 101°) and 4 Fe. Through its 4 Br, Fe shares corners with 8 Ag.", "Occupations of the d shells' natural orbitals, out of 1 for each spin, with U = 2.5 eV on Fe: Fe, majority 1.00 × 5 and minority 0.99, 0.10 × 2, 0.07, 0.05.", "The electrons with a U may settle in several states, and this is the lowest that a search found in this cell."]}, "run_times": {"relaxation_and_ground_state": ["The learned potential PET-OMat, first guess at the structure, which DFT may not use (7 atoms): 9 s on 4 vCPUs (AMD EPYC).", "r²SCAN+U+rVV10 single point, 13 runs (spin-polarised): from 9 s (7 atoms, 32 k-points, light settings) to 36 s (14 atoms, 64 k-points, light settings) on 4 vCPUs (Intel Xeon), summing to 3.8 min.", "r²SCAN+U+rVV10 single point, 3 runs (14 atoms, spin-polarised): from 10 s (64 k-points, light settings) to 24 s (100 k-points) on 16 vCPUs (Intel Xeon), summing to 47 s.", "r²SCAN+U+rVV10 search for the lowest filling of the orbitals, 2 runs (spin-polarised, light settings): 26 s (14 atoms, 8 k-points) and 31 s (7 atoms, 16 k-points) on 4 vCPUs (Intel Xeon).", "r²SCAN+U+rVV10 relaxation (7 atoms, 75 k-points, spin-polarised, 7 steps): 28 s on 16 vCPUs (Intel Xeon).", "r²SCAN+U+rVV10 relaxation (7 atoms, 75 k-points, spin-polarised, 2 steps): 15 s on 4 vCPUs (Intel Xeon).", "r²SCAN+U+rVV10 single point (7 atoms, 32 k-points, light settings): 20 s on 4 vCPUs (Intel Xeon).", "r²SCAN+U+rVV10 single point with band energies, 2 runs (14 atoms, 100 k-points, spin-polarised): 20 s (bands at 6 k-points) and 44 s (bands at 25 k-points) on 16 vCPUs (Intel Xeon).", "Together these used 59 vCPU-minutes."]}}